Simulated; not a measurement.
{"formula": "Y2Rh4SnGe3", "space_group": "P-4m2", "property": "orbital make-up of the electronic states", "method": {"name": "r²SCAN, with Löwdin's projections of the states", "program": "our DFT code", "known_error": "In our tests on 61 crystals, our DFT code and VASP agreed within 0.05 eV on a centre and 1 point on a share nine times in ten, but another choice of orbitals often changes a share by 10 to 60% of itself, and typically moves a centre by 0.1 eV, or by 0.3 for an early metal's d and 0.7 for a metal's p."}, "notes": ["Our DFT code projects the states on free atoms' orbitals, made orthogonal by Löwdin's method, and our own script averages over energy, so counts and shares are approximate.", "A shell's centre is the mean energy of the middle 80% of its filled states, over all its element's atoms, and its marks are the means around their 10% and 90% points. Its count includes its share of the bonds, so a formally empty shell has one too.", "Energies are from the Fermi level, and states are counted down to −12 eV, or −17 for Y 4d, Sn 5s, Sn 5p, Ge 4s and Ge 4p. A shell may have gaps between its marks, so its centre is a mean and needn't be a level. Weight in a distant band can pull a mark far out, and the centre too.", "Densities of states are of both spins, and are converged to about 5%, except beside narrow peaks and in dips. Those at the Fermi level are averaged over about 0.1 eV, so beside a steep edge they take in its tail.", "The rest of the states lies in shells that aren't named, such as most elements' outer s, or in no orbital, as between the atoms. Most metals' empty p shells aren't projected on, so their neighbours' counts and shares take in part of that weight.", "The d shell of Y is wide enough to take in part of the neighbours' states, so its weight in the filled states and at the Fermi level can be too high.", "These states are calculated without spin–orbit coupling, which would split Sn 5p."], "structure": {"cell": {"a": 4.178, "c": 10.45}, "sites": [["Y", "2g", 0, 0.5, 0.2436], ["Rh", "1a", 0, 0, 0], ["Rh", "1b", 0.5, 0.5, 0], ["Rh", "2g", 0, 0.5, 0.6453], ["Sn", "1c", 0.5, 0.5, 0.5], ["Ge", "1d", 0, 0, 0.5], ["Ge", "2g", 0, 0.5, 0.8742]], "relaxed_in": "r²SCAN", "starting_structure": "a calculated one from the Alexandria database"}, "values": {"filled_shells": {"Y 4d": {"electrons_per_atom": 1.9, "centre_eV": -2.56, "lower_mark_eV": -7.4, "upper_mark_eV": -0.3}, "Rh 4d": {"electrons_per_atom": 8.4, "centre_eV": -2.8, "lower_mark_eV": -4.8, "upper_mark_eV": -1.2}, "Sn 5s": {"electrons_per_atom": 1.3, "centre_eV": -8.3, "lower_mark_eV": -11.0, "upper_mark_eV": -3.5}, "Sn 5p": {"electrons_per_atom": 2.6, "centre_eV": -3.78, "lower_mark_eV": -8.1, "upper_mark_eV": -0.6}, "Ge 4s": {"electrons_per_atom": 1.3, "centre_eV": -9.36, "lower_mark_eV": -10.6, "upper_mark_eV": -4.6}, "Ge 4p": {"electrons_per_atom": 2.8, "centre_eV": -3.67, "lower_mark_eV": -5.8, "upper_mark_eV": -0.8}}, "states_at_the_fermi_level_per_eV_per_atom": 0.5, "mean_states_per_eV_per_atom_in_ranges_from_the_fermi_level": {"−1.5 to 0 eV": 0.56, "−0.3 to 0 eV": 0.6, "0 to 0.3 eV": 0.38, "0 to 1.5 eV": 0.47}, "shares_at_the_fermi_level_percent": {"Rh 4d": 34, "Y 4d": 27, "Ge 4p": 21, "Sn 5p": 7, "Ge 4s": 3, "Sn 5s": 1, "the rest": 7}, "states_at_the_fermi_level_per_eV_per_atom_of_its_element": {"Y 4d": 0.67, "Rh 4d": 0.42, "Sn 5s": 0.027, "Sn 5p": 0.37, "Ge 4s": 0.045, "Ge 4p": 0.34}}, "ground_state": {"method": "r²SCAN", "program": "our DFT code", "energy_above_hull_meV_per_atom": 55, "magnetic_order": "none"}, "notes_on_the_results": {"notes": ["Within 1.5 eV of the Fermi level the density of states, per eV and atom and averaged over about 0.1 eV, is highest (0.71) at +0.80 eV. Within 1.5 eV of the Fermi level it is lowest (0.33) at +0.25 eV."]}, "run_times": {"this_property": ["Our DFT code, r²SCAN single point with density of states (10 atoms, 324 k-points, 1,792-point k-mesh for the density of states): 56 s on 16 vCPUs (Intel Xeon)."]}}